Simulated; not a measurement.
{"formula": "Cs2ZnGe3S8", "space_group": "P2_1/c", "property": "the gap and the moments in a hybrid functional", "method": {"name": "a hybrid functional, starting from the crystal as relaxed in r²SCAN+rVV10", "program": "dft", "settings": {"hybrid": "r2SCANh"}, "run_in": "r²SCANh", "as_run": ["The DFT code calculated the crystal as relaxed in r²SCAN+rVV10, with no atom moved, in r²SCANh, which has 10% exact exchange at every range, with the rest of exchange and correlation from r²SCAN."], "in_general": "Bands and any moments are made self-consistent in the hybrid from the ground state's magnetic order, with atoms held and without spin–orbit coupling. The less a crystal screens, the more exact exchange it needs. In our tests against 125 nonmagnetic solids' measured gaps, HSE06 was mostly nearer where PBE0 gave under 5 eV, which averaged 0.5 too wide. PBE0 was nearer above. Beyond 6.5 eV both fell short. The DFT code gives the levels and the moments, and our own scripts find the band edges among them."}, "notes": ["The DFT code calculated the crystal as relaxed in r²SCAN+rVV10, with no atom moved, in r²SCANh, which has 10% exact exchange at every range, with the rest of exchange and correlation from r²SCAN."], "structure": {"cell": {"a": 7.254, "b": 16.974, "c": 15.147, "beta": 125.58}, "sites": [["Cs", "4e", 0.1738, 0.0588, 0.3909], ["Cs", "4e", 0.2118, 0.6523, 0.4404], ["Zn", "4e", 0.1977, 0.1462, 0.7375], ["Ge", "4e", 0.3107, 0.6467, 0.7697], ["Ge", "4e", 0.4689, 0.0217, 0.1966], ["Ge", "4e", 0.4718, 0.6843, 0.207], ["S", "4e", 0.1984, 0.6453, 0.8757], ["S", "4e", 0.1578, 0.5433, 0.6508], ["S", "4e", 0.157, 0.7501, 0.1521], ["S", "4e", 0.3261, 0.0333, 0.8474], ["S", "4e", 0.317, 0.2358, 0.3357], ["S", "4e", 0.3515, 0.1417, 0.12], ["S", "4e", 0.3463, 0.5638, 0.1297], ["S", "4e", 0.32, 0.1483, 0.6264]], "relaxed_in": "r²SCAN+rVV10", "starting_structure": "a calculated one from the Open Quantum Materials Database"}, "values": {"band_gap_by_r²SCANh_in_eV": 3.1}, "notes_on_the_results": {"notes": ["Band gap (r²SCANh): 3.10 eV, indirect, from a point near k = (0.5, 0, −0.72) to Γ. The least direct gap is 3.17 eV, at Γ. r²SCAN+rVV10's own gap is 2.41 eV, and its least direct gap is 2.47 eV. Here k is in the reciprocal axes of the conventional cell."]}, "run_times": {"this_calculation": ["r²SCANh single point with band energies (56 atoms, 4 k-points, bands at 7 k-points): 2.3 min on 32 vCPUs (Intel Xeon)."]}}